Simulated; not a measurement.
{"formula": "LiBe2AlSe4", "space_group": "I-42m", "property": "orbital make-up of the electronic states", "method": {"name": "r²SCAN, with Löwdin's projections of the states", "program": "our DFT code", "known_error": "In our tests on 61 crystals, our DFT code and VASP agreed within 0.05 eV on a centre and 1 point on a share nine times in ten, but another choice of orbitals often changes a share by 10 to 60% of itself, and typically moves a centre by 0.1 eV, or by 0.3 for an early metal's d and 0.7 for a metal's p."}, "notes": ["Our DFT code projects the states on free atoms' orbitals, made orthogonal by Löwdin's method, and our own script averages over energy, so counts and shares are approximate.", "A shell's centre is the mean energy of the middle 80% of its filled states, over all its element's atoms, and its marks are the means around their 10% and 90% points. Its count includes its share of the bonds, so a formally empty shell has one too.", "Energies are from the valence-band top, and states are counted down to −17 eV. A shell may have gaps between its marks, so its centre is a mean and needn't be a level. Weight in a distant band can pull a mark far out, and the centre too.", "The shares of the highest filled and the lowest empty state are means over any states that are degenerate with them. Those within 0.3 eV can differ, since a flatter band nearby can outweigh that state.", "These states are calculated without spin–orbit coupling, which would split Se 4p.", "The remaining notes are on the crystal's structure and ground state.", "The gap in r²SCAN is typically 20 to 30% too narrow, by our tests."], "caution": "Some of these results are doubtful; see the notes after them.", "values": {"filled_shells": {"Al 3p": {"electrons_per_atom": 1.6, "centre_eV": null, "lower_mark_eV": null, "upper_mark_eV": -1.3}, "Se 4p": {"electrons_per_atom": 4.6, "centre_eV": -2.19, "lower_mark_eV": -4.5, "upper_mark_eV": -0.5}}, "shares_within_0.3_eV_of_the_valence_band_top_percent": {"Se 4p": 95, "Al 3p": 1, "the rest": 4}, "shares_within_0.3_eV_of_the_conduction_band_bottom_percent": {"Al 3p": 26, "Se 4p": 4, "the rest": 70}, "shares_of_the_highest_filled_state_percent": {"Se 4p": 96, "the rest": 4}, "shares_of_the_lowest_empty_state_percent": {"Al 3p": 14, "Se 4p": 2, "the rest": 84}}, "structure": {"cell": {"a": 5.398, "c": 10.862}, "sites": [["Li", "2a", 0, 0, 0], ["Be", "4d", 0, 0.5, 0.25], ["Al", "2b", 0, 0, 0.5], ["Se", "8i", 0.246, 0.246, 0.3638]], "relaxed_in": "r²SCAN", "starting_structure": "a calculated one from the Alexandria database"}, "ground_state": {"method": "r²SCAN", "program": "our DFT code", "energy_above_hull_meV_per_atom": 48, "magnetic_order": "none"}, "notes_on_the_results": {"notes": ["Part of Al 3p lies far down, among the s bands, which pull its lower mark down to −12.5 eV, and can pull its centre too, which comes out at −5.16 eV, so neither is given as a value.", "The rest of the states lies in shells that aren't named, such as most elements' outer s, or in no orbital, as between the atoms. At the conduction-band bottom it is so large that the named shells are a poor description. Most metals' empty p shells aren't projected on, so their neighbours' counts and shares take in part of that weight."]}, "run_times": {"this_property": ["Our DFT code, r²SCAN single point with density of states (8 atoms, 5×5×5 k-mesh, 12×12×12 k-mesh for the density of states): 14 s on 16 vCPUs (Intel Xeon)."]}}